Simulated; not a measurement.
{"subject": "a clean grain boundary", "material": "Ir (fcc)", "boundary": "Σ77 (645)[11-2] symmetric tilt boundary", "method": "Plane-wave PAW DFT in our DFT code, at 0 K, without vibrations or spin–orbit coupling. The cell is a periodic bicrystal of 112 atoms, with two equivalent boundaries about 13 Å apart. r²SCAN relaxed its atoms (to 0.01 eV/Å, from a shaken start in place of the program's test for saddles) and its third vector, with the other two held at r²SCAN's bulk lattice. The boundary's energy is the bicrystal's excess over the perfect crystal, on the same k-points in the plane. The work of separation is the energy to part one boundary into two faces in the same repeat, so it has no plastic work and no larger reconstruction. The faces are as the cut leaves them, and may keep part of the boundary. r²SCAN relaxed the faces on a coarser mesh, and their energy is on the bicrystal's. The values in PBEsol and RPBE are single points on r²SCAN's structures, scaled evenly to each method's own bulk volume. The bicrystal's mesh has 52 k-points, a Gaussian smearing of 0.15 eV is extrapolated to none, and the smooth cutoff's middle is 570 eV in r²SCAN, 450 eV in PBEsol and 450 eV in RPBE. The search for lower electronic states was on for these energies.", "search": "Potentials only proposed the structures. 649 trials, many with annealing, varied the grains' slide and the boundary's number of atoms, in repeats of up to 2 coincidence cells. Most ran on the learned potential NEP89, and the learned potential PET-MAD ranked the best. The first two searches, which were independent, ended on the same energy. r²SCAN relaxed 4 candidates, and this is the lowest that ended soundly, or the simplest within 0.003 J/m² plus 0.7% of it. The cut is the weakest that the potential found among 100 flat and wavy ones.", "lab_check": "This sort missed its lab check, of clean boundaries in metals. The median of three of our higher-energy boundaries stood for a polycrystal. The energies were measured hot, and ours are at 0 K. Works of separation are unchecked.", "our_tests": "These are of samples from all our crystals. Of 62 boundaries searched again, about three times as long and from other seeds, 4 fell by 3 to 5% in energy and no other by over 1%. In 30, grains 1.7 times as thick changed the energy by 1.3% on average (at most 6.5%), and the excess volume by 0.03 Å (10% of its mean). Relaxing 13 again, with no symmetry and the program's own tolerances and test for saddles, left 12 within 0.5%, while one grain of the other transformed. On six, VASP's r²SCAN was within 3% of our DFT code's in the work of separation, and in the energy within 4%, or 0.003 J/m² for a twin of 0.02.", "geometry": {"relation": "The upper grain is the lower one turned by 180° about the boundary's normal.", "disorientation_deg": 55.1, "lower_grain's_directions": {"x": "[11-2]", "y": "[-13 17 2]"}, "r²SCAN_lattice_constants_A": [3.845, 3.845, 3.845], "in_series": ["symmetric tilt about [11-2], at 161.4° (the tilt angle, which is 0° on (1-10))"]}, "boundary_energy_J_m2": {"r²SCAN": 1.589, "PBEsol": 1.7, "RPBE": 1.439}, "work_of_separation_J_m2": {"r²SCAN": 4.07, "PBEsol": 4.32, "RPBE": 3.26}, "agreement": "The methods agree on the sign of the boundary's energy, and span 16% of r²SCAN's value. The methods agree on the sign of the work of separation, and span 26% of r²SCAN's value.", "r²SCAN_form": {"about": "A bond joins atoms within 3.28 Å. An atom is disturbed if its nearest shells, of twelve or more atoms, lie, as a root mean square, over a tenth of the shortest bond from their places in either grain. A hole's radius is the distance from its middle to the nearest nucleus. Counts are for one boundary.", "excess_volume_A3_per_A2": 0.28, "repeat_in_coincidence_cells": 1, "repeat's_area_A2": 64.9, "the_boundary's_plane_is": "a glide plane", "disturbed_atoms_per_nm2": 30.8, "net_bonds_missing_per_nm2": 15.4, "bonds_cut_in_separation_per_nm2": 37.0, "shortest_distances_A": {"bicrystal": {"Ir–Ir": 2.5}, "bulk": {"Ir–Ir": 2.72}}, "roomiest_hole's_radius_A": {"bicrystal": 2.24, "bulk": 1.92}}, "r²SCAN_sites": {"about": "The 12 most disturbed of the boundary's unlike sites, and then the bulk's.", "columns": ["element", "height_over_the_boundary_A", "in_each_repeat", "bonds", "shortest_bond_A", "mean_bond_A", "voronoi_volume_A3", "bader_charge_e"], "rows": [["Ir", 0.5, 2, 9, 2.5, 2.59, 14.3, 0.0], ["Ir", 1.53, 2, 12, 2.65, 2.85, 16.4, -0.01], ["Ir", 1.43, 2, 11, 2.54, 2.71, 14.8, -0.03], ["Ir", 1.69, 2, 12, 2.66, 2.77, 15.1, -0.03], ["Ir", 2.27, 2, 10, 2.59, 2.69, 15.3, -0.01], ["Ir", 1.62, 2, 12, 2.6, 2.74, 14.4, -0.02], ["Ir", 1.1, 2, 11, 2.5, 2.74, 15.1, 0.01], ["Ir", 0.56, 2, 11, 2.59, 2.69, 14.5, 0.03], ["Ir", 2.49, 2, 11, 2.59, 2.69, 14.6, -0.01], ["Ir", 0.81, 2, 11, 2.6, 2.76, 15.8, 0.03], ["Ir", 0.62, 2, 12, 2.61, 2.72, 14.3, 0.0], ["Ir", 3.98, 2, 12, 2.65, 2.75, 14.6, 0.0], ["Ir", "bulk", null, 12, 2.72, 2.72, 14.2, 0.0]]}, "r²SCAN_other_forms": [{"repeat_in_coincidence_cells": 1, "boundary_energy_J_m2": 1.66, "excess_volume_A3_per_A2": 0.28}, {"repeat_in_coincidence_cells": 2, "boundary_energy_J_m2": 1.696, "excess_volume_A3_per_A2": 0.28}], "r²SCAN_structure": {"about": "The relaxed bicrystal, in Cartesian Å. One boundary lies at z = 12.55, and the other at about 0.", "cell": [[4.709, 0.0, 0.0], [1.57, 13.774, 0.0], [0.0, 0.0, 25.092]], "atoms": ["Ir 2.35 5.87 0.50", "Ir 4.72 4.63 0.56", "Ir 2.34 3.26 0.62", "Ir 4.72 1.90 0.81", "Ir 2.43 0.70 1.10", "Ir 1.50 13.02 1.43", "Ir 3.96 8.76 1.53", "Ir 3.97 11.49 1.62", "Ir 1.61 10.18 1.69", "Ir 1.57 7.59 2.27", "Ir 3.94 6.29 2.49", "Ir 1.55 4.92 2.74", "Ir 3.91 3.57 2.89", "Ir 1.56 2.25 3.07", "Ir 3.92 0.90 3.32", "Ir 3.14 13.32 3.50", "Ir 5.49 11.96 3.75", "Ir 3.15 10.63 3.98", "Ir 5.49 9.31 4.16", "Ir 3.15 7.98 4.41", "Ir 0.79 6.64 4.67", "Ir 3.14 5.27 4.87", "Ir 0.78 3.92 5.08", "Ir 3.13 2.58 5.30", "Ir 0.78 1.24 5.49", "Ir 4.70 13.67 5.70", "Ir 2.36 12.33 5.94", "Ir 4.71 11.00 6.16", "Ir 2.35 9.66 6.38", "Ir 4.70 8.33 6.61", "Ir 2.36 6.99 6.85", "Ir 4.71 5.64 7.06", "Ir 2.37 4.30 7.24", "Ir 4.72 2.96 7.46", "Ir 2.35 1.61 7.68", "Ir 4.71 0.25 7.87", "Ir 3.92 12.68 8.14", "Ir 1.57 11.35 8.38", "Ir 3.92 10.03 8.57", "Ir 1.57 8.70 8.79", "Ir 3.92 7.34 9.04", "Ir 1.57 5.98 9.23", "Ir 3.93 4.64 9.48", "Ir 1.58 3.31 9.66", "Ir 3.94 1.97 9.81", "Ir 1.55 0.59 10.05", "Ir 5.49 13.07 10.27", "Ir 5.46 10.48 10.85", "Ir 3.10 9.17 10.93", "Ir 3.10 11.90 11.01", "Ir 5.56 7.64 11.11", "Ir 3.07 6.19 11.45", "Ir 0.78 4.99 11.74", "Ir 3.15 3.63 11.93", "Ir 0.77 2.25 11.99", "Ir 3.14 1.01 12.05", "Ir 3.93 7.90 13.04", "Ir 1.56 9.14 13.11", "Ir 3.94 10.51 13.16", "Ir 1.56 11.87 13.36", "Ir 3.85 13.07 13.65", "Ir 4.78 0.75 13.98", "Ir 2.32 5.02 14.08", "Ir 2.31 2.28 14.16", "Ir 4.67 3.59 14.24", "Ir 4.70 6.19 14.82", "Ir 2.34 7.48 15.04", "Ir 4.72 8.86 15.29", "Ir 2.36 10.20 15.44", "Ir 4.72 11.53 15.62", "Ir 2.36 12.87 15.87", "Ir 3.14 0.45 16.05", "Ir 0.79 1.81 16.30", "Ir 3.13 3.15 16.53", "Ir 0.79 4.47 16.71", "Ir 3.13 5.79 16.96", "Ir 5.49 7.13 17.22", "Ir 3.14 8.50 17.41", "Ir 5.50 9.85 17.63", "Ir 3.15 11.19 17.85", "Ir 5.50 12.53 18.04", "Ir 1.58 0.10 18.25", "Ir 3.92 1.45 18.49", "Ir 1.56 2.77 18.71", "Ir 3.93 4.11 18.93", "Ir 1.57 5.44 19.15", "Ir 3.92 6.78 19.39", "Ir 1.56 8.13 19.60", "Ir 3.91 9.47 19.79", "Ir 1.56 10.81 20.01", "Ir 3.93 12.16 20.22", "Ir 1.57 13.53 20.42", "Ir 2.36 1.09 20.68", "Ir 4.71 2.42 20.93", "Ir 2.36 3.74 21.11", "Ir 4.71 5.08 21.34", "Ir 2.36 6.43 21.59", "Ir 4.71 7.79 21.77", "Ir 2.34 9.13 22.02", "Ir 4.70 10.46 22.20", "Ir 2.34 11.80 22.35", "Ir 4.73 13.18 22.60", "Ir 0.79 0.70 22.82", "Ir 0.82 3.30 23.40", "Ir 3.18 4.60 23.47", "Ir 3.17 1.87 23.56", "Ir 0.71 6.13 23.66", "Ir 3.21 7.59 23.99", "Ir 5.50 8.79 24.28", "Ir 3.13 10.15 24.47", "Ir 5.51 11.52 24.53", "Ir 3.13 12.76 24.59"]}, "run_times": ["search for the boundary's low forms, on the learned potential NEP89 (in LAMMPS) and the learned potential PET-MAD, 2 runs: 485 to 710 s each on 16 vCPUs (AMD EPYC).", "r²SCAN relaxation of the bulk, in our DFT code (1 atoms): 14 s on 16 vCPUs (AMD EPYC).", "r²SCAN relaxation of one form of the boundary, with single points of it and of the perfect crystal, in our DFT code, 3 runs (108 to 112 atoms): 663 to 1,039 s each on 16 vCPUs (AMD EPYC).", "r²SCAN relaxation of one form of the boundary, with single points of it and of the perfect crystal, in our DFT code (212 atoms): 817 s on 32 vCPUs (AMD EPYC).", "r²SCAN single points of the bicrystal and the perfect crystal, in our DFT code, 3 runs (108 to 212 atoms): 2,471 to 3,704 s each on 32 vCPUs (AMD EPYC, Intel Xeon).", "search for the weakest cut, on the learned potential PET-MAD (112 atoms): 223 s on 16 vCPUs (AMD EPYC).", "r²SCAN relaxation and single point of the cleaved cell, in our DFT code (112 atoms): 2,991 s on 32 vCPUs (Intel Xeon).", "PBEsol relaxation of the bulk, in our DFT code (1 atoms): 16 s on 16 vCPUs (AMD EPYC).", "PBEsol single points of the bicrystal and the perfect crystal, in our DFT code (112 atoms): 926 s on 16 vCPUs (AMD EPYC).", "PBEsol single point of the cleaved cell, in our DFT code (112 atoms): 677 s on 32 vCPUs (AMD EPYC).", "RPBE relaxation of the bulk, in our DFT code (1 atoms): 12 s on 16 vCPUs (AMD EPYC).", "RPBE single points of the bicrystal and the perfect crystal, in our DFT code (112 atoms): 1,687 s on 16 vCPUs (Intel Xeon).", "RPBE single point of the cleaved cell, in our DFT code (112 atoms): 976 s on 32 vCPUs (AMD EPYC)."]}